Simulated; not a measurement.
{"formula": "CuTaF6", "space_group": "I4/m", "property": "electronic permittivity and Born charges", "method": {"name": "HSE06 perturbation theory, with the ions held, on the structure from r²SCAN", "program": "dft", "known_error": "In our tests of HSE06 on 19 crystals without moments, the electronic permittivity was typically 2% from the measured one, and at worst 35% too low."}, "notes": ["The indices and the reflectance, at normal incidence, hold well below the gap and above the vibrations, and the polarisability is by Clausius and Mossotti's relation. A single permittivity is a mean over directions, and the single index and the reflectance follow from the mean electronic permittivity. The principal indices are listed lowest first, and the birefringence is their spread.", "Tensors have x along a and y in the plane of a and b, and a Born tensor is that of the atom at its site's listed position, with a row for each direction of the field. An element's sites are numbered in the structure's order.", "The values leave out spin–orbit coupling.", "The remaining notes are on the crystal's structure and ground state.", "r²SCAN puts Cu's and Ag's filled d levels too high, so such a compound's gap is typically 1 to 2 eV too narrow, and can close.", "With spin–orbit coupling a gap in r²SCAN is usually too narrow, so it needn't be nearer the real one than the gap without."], "caution": "Some of these results are doubtful; see the notes after them.", "values": {"electronic_permittivity": 2.37, "refractive_index": 1.54, "principal_refractive_indices": [1.522, 1.55, 1.55], "birefringence": 0.028, "reflectance_below_the_gap": 0.045, "electronic_polarisability_Å3_per_formula_unit": 9.69, "electronic_permittivity_tensor": [[2.4, 0, 0], [0, 2.4, 0], [0, 0, 2.32]], "born_charges_e": [{"site": "Cu", "mean": 1.32, "tensor": [[1.3, 0.12, 0], [-0.12, 1.3, 0], [0, 0, 1.35]]}, {"site": "Ta", "mean": 5.51, "tensor": [[5.55, -0.14, 0], [0.14, 5.55, 0], [0, 0, 5.43]]}, {"site": "F1", "mean": -1.13, "tensor": [[-0.55, 0.01, 0], [-0.01, -0.55, 0], [0, 0, -2.29]]}, {"site": "F2", "mean": -1.14, "tensor": [[-1.67, -0.79, 0], [-0.79, -1.2, 0], [0, 0, -0.55]]}]}, "structure": {"cell": {"a": 5.615, "c": 8.192}, "sites": [["Cu", "2a", 0, 0, 0], ["Ta", "2b", 0, 0, 0.5], ["F", "4e", 0, 0, 0.2666], ["F", "8h", 0.2072, 0.3252, 0]], "relaxed_in": "r²SCAN", "starting_structure": "a calculated one, made by putting other elements into a structure from the Materials Project or the Crystallography Open Database and relaxing it with the learned potential PET-OMat"}, "ground_state": {"method": "r²SCAN", "program": "dft", "energy_above_hull_meV_per_atom": 67, "magnetic_order": "none"}, "notes_on_the_results": {"notes": ["Where the gap without exact exchange is narrow or closed, as it is here, HSE06's electronic permittivity can be far off.", "The structure's stability wasn't tested in HSE06. In r²SCAN a vibration at Γ is imaginary, at 42i cm⁻¹.", "The remaining notes are on the crystal's structure and ground state.", "The crystal's relaxation began in space group C2/m with 8 atoms in the primitive cell, and ended within 0.03 Å of the higher symmetry of space group I4/m."]}, "run_times": {"this_property": ["HSE06 single point (8 atoms, 4×4×4 k-mesh): 20 s on 16 vCPUs (Intel Xeon).", "HSE06 DFPT permittivity and Born charges with their ground state (8 atoms, 4×4×4 k-mesh, further k-points of its own for the field's response): 64 s on 16 vCPUs (Intel Xeon).", "Together these used 22 vCPU-minutes."]}}